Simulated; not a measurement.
{"formula": "BaAg2HfS4", "space_group": "I222", "property": "effective masses", "method": {"name": "r²SCAN+rVV10 without spin–orbit coupling or phonons, as the bare bands' conductivity masses, averaged over each edge's carriers at 300 K", "program": "The DFT code and BoltzTraP2 26.3.1", "known_error": "In our tests against HSE06 with spin–orbit coupling, r²SCAN's mean masses were 8% off for the electrons of 12 semiconductors and 13% off for the holes of nine, which were mostly too light."}, "notes": ["A carrier's mass is the harmonic mean over directions.", "The distance to the next band is the least at one k-point, among the states within 0.1 eV of the edge.", "Coordinates of k are in the reciprocal axes of the conventional cell.", "The remaining notes are on the crystal's structure and ground state.", "r²SCAN+rVV10 puts Cu's and Ag's filled d levels too high, so such a compound's gap is typically 0.6 to 1.1 eV too narrow, and can close."], "caution": "Some of these results are doubtful; see the notes after them.", "values": {"electron_mass_mₑ": 0.78, "electron_masses_by_direction_mₑ": {"along a": 0.62, "along c": 0.74, "along b": 1.1}, "electron_density_of_states_mass_mₑ": 1.6, "effective_density_of_conduction_states_at_300_K_per_cm3": 5e+19, "conduction_bottom_at": "Γ", "distance_to_the_next_conduction_band_eV": 0.38, "hole_mass_mₑ": 0.44, "hole_masses_by_direction_mₑ": {"along c": 0.35, "along a": 0.51, "along b": 0.52}, "hole_density_of_states_mass_mₑ": 0.44, "effective_density_of_valence_states_at_300_K_per_cm3": 7.2e+18, "valence_top_at": "zone-boundary point k = (0, 0, 1)", "distance_to_the_next_valence_band_eV": 1.78}, "structure": {"cell": {"a": 6.613, "b": 7.233, "c": 8.242}, "sites": [["Ag", "4i", 0, 0, 0.3249], ["Ba", "2b", 0.5, 0, 0], ["Hf", "2d", 0, 0.5, 0], ["S", "8k", 0.1981, 0.3025, 0.8292]], "relaxed_in": "r²SCAN+rVV10", "starting_structure": "a calculated one from the Alexandria database"}, "ground_state": {"method": "r²SCAN+rVV10", "program": "dft", "energy_above_hull_meV_per_atom": 72, "magnetic_order": "none"}, "notes_on_the_results": {"notes": ["HSE06 puts the conduction bottom near k = (0.65, 0, 0), so the electrons' masses may differ from these."]}, "run_times": {"this_property": ["r²SCAN+rVV10 single point with band energies, 3 runs (8 atoms, 4×4×4 k-mesh): from 14 s (bands at 1 k-point) to 30 s (bands at 58 k-points) on 4 vCPUs (AMD EPYC), summing to 59 s.", "r²SCAN+rVV10 single point with band energies, 4 runs (8 atoms, 4×4×4 k-mesh): from 13 s (bands at 254 k-points) to 25 s (bands at 242 k-points) on 16 vCPUs (AMD EPYC), summing to 67 s.", "BoltzTraP2, band interpolation and Boltzmann transport (8 atoms, 3 bands, 545 irreducible k-points): 26 s on 4 vCPUs (AMD EPYC).", "Together these used 24 vCPU-minutes."]}}